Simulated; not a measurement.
{"formula": "Ca4Cu3Zn", "space_group": "Pmm2", "property": "relaxed structure and formation energy", "method": {"name": "r²SCAN", "program": "dft", "known_error": "On alloys and other crystals with few anions or none in our tests, it missed measured formation enthalpies by 0.05 eV per atom and volumes by 1.5% on average. Its competing phases and elements may have used any of our builds. Put on one zero, their energies agreed within 0.13 meV per atom in nine of ten, but about one magnetic run in fifty ended in another state."}, "notes": ["A learned potential took the relaxation's first steps, and DFT finished it. No distortion of lower symmetry was looked for, except any that an order of spins or orbitals brings, so the crystal may be unstable against one.", "The hull is built from a list of measured and predicted phases of these elements, in the same method. Most of those were relaxed by a learned potential and then loosely by DFT, which in a few left the potential's cell as it was.", "In our tests the cohesive energies of 22 transition metals missed by 0.4 eV per atom on average, and a compound carries its elements' errors in proportion.", "The states at the Fermi level are averaged over about 0.1 eV.", "A label such as Ca1 counts that element's sites, in the structure's order.", "The formation energy is relative to fcc Ca, fcc Cu and hcp Zn.", "Our list of phases has no other structure of this formula, so none was compared."], "values": {"formation_energy_eV_per_atom": -0.14, "energy_above_hull_meV_per_atom": 4, "cohesive_energy_eV_per_atom": 2.83, "band_gap_eV": 0.0, "states_at_fermi_level_per_eV_per_atom": 0.61, "unenhanced_sommerfeld_coefficient_mJ_per_K2_per_mol_of_atoms": 1.45, "density_g_per_cm3": 3.56, "volume_Å3_per_atom": 24.25, "magnetic_order": "none", "dimensions_of_bonding": 3, "is_polar": true, "nearest_neighbours_Å": {"Cu–Cu": 2.46, "Cu–Zn": 2.49, "Ca–Cu": 2.98, "Ca–Zn": 3.07}, "neighbours": {"Ca1": "3 Cu (2 at 3.05 and 1 at 3.27 Å), 4 Zn at 3.13 Å and 6 Ca (4 at 3.81 and 2 at 3.83 Å)", "Ca2": "2 Zn at 3.07 Å, 5 Cu (4 at 3.14 and 1 at 3.21 Å) and 6 Ca (4 at 3.77 and 2 at 3.83 Å)", "Ca3": "7 Cu (2 at 2.98, 4 at 3.12 and 1 at 3.26 Å) and 6 Ca (2 at 3.70 and 4 at 3.77 Å)", "Ca4": "6 Cu (2 at 2.98 and 4 at 3.12 Å), 1 Zn at 3.31 Å and 6 Ca (2 at 3.70 and 4 at 3.81 Å)", "Cu1 and Cu2": "2 Cu at 2.46 Å (120° apart) and 7 Ca at 2.98 to 3.27 Å", "Cu3": "2 Zn at 2.49 Å (118° apart) and 7 Ca (2 at 3.05, 4 at 3.14 and 1 at 3.26 Å)", "Zn": "2 Cu at 2.49 Å (118° apart) and 7 Ca (2 at 3.07, 4 at 3.13 and 1 at 3.31 Å)"}, "lowest_mixture_of_other_formulas": [{"formula": "Ca3Cu2Zn2", "space_group": "Pbcm", "share_of_atoms": 0.438, "formation_energy_eV_per_atom": -0.201, "structure_is_by_analogy": true}, {"formula": "CaCu", "space_group": "P2_1/m", "share_of_atoms": 0.375, "formation_energy_eV_per_atom": -0.108, "structure_is_from": "the Materials Project"}, {"formula": "Ca2Cu", "space_group": "Pnma", "share_of_atoms": 0.188, "formation_energy_eV_per_atom": -0.084, "structure_is_from": "the Materials Project"}], "energy_above_that_mixture_meV_per_atom": 4}, "structure": {"cell": {"a": 4.181, "b": 4.266, "c": 10.875}, "sites": [["Ca", "1a", 0, 0, 0], ["Ca", "1b", 0, 0.5, 0.2924], ["Ca", "1c", 0.5, 0, 0.5038], ["Ca", "1d", 0.5, 0.5, 0.7822], ["Cu", "1a", 0, 0, 0.6997], ["Cu", "1b", 0, 0.5, 0.5872], ["Cu", "1c", 0.5, 0, 0.2041], ["Zn", "1d", 0.5, 0.5, 0.0862]], "relaxed_in": "r²SCAN", "before_relaxation": {"source": "a calculated one from the Alexandria database", "space_group": "Pmm2", "cell": {"a": 4.174, "b": 4.273, "c": 11.042}, "sites": [["Ca", "1a", 0, 0, 0], ["Ca", "1b", 0, 0.5, 0.293], ["Ca", "1c", 0.5, 0, 0.5045], ["Ca", "1d", 0.5, 0.5, 0.7828], ["Cu", "1a", 0, 0, 0.7037], ["Cu", "1b", 0, 0.5, 0.5845], ["Cu", "1c", 0.5, 0, 0.2092], ["Zn", "1d", 0.5, 0.5, 0.0832]]}}, "notes_on_the_results": {"notes": ["The relaxed crystal is itself among the listed phases, one from Alexandria.", "No lower state came from starting with parallel or opposed spins. The relaxation ended with a net 0.20 μB in its cell of 8 atoms, which counts as only a trace, so the final run had no spin."]}, "run_times": {"relaxation_and_ground_state": ["The learned potential PET-MAD, first guess at the structure, which DFT may not use (8 atoms): 17 s on 4 vCPUs (AMD EPYC).", "r²SCAN single point, 13 runs (8 atoms): from 10 s (168 k-points, light settings) to 69 s (168 k-points, spin-polarised, light settings) on 4 vCPUs (AMD EPYC), summing to 8.1 min.", "r²SCAN relaxation, 3 runs (8 atoms, 5 steps): from 33 s (432 k-points) to 40 s (196 k-points, spin-polarised) on 16 vCPUs (AMD EPYC), summing to 1.9 min.", "r²SCAN single point with band energies (8 atoms, 240 k-points, bands at 219 k-points): 17 s on 16 vCPUs (AMD EPYC).", "Together these used 68 vCPU-minutes."]}}